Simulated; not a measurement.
{"formula": "Y5S4", "space_group": "R-3m", "property": "optical response and colour of a metal", "method": {"name": "r²SCAN", "program": "dft", "known_error": "In our tests on 21 metals, its reflectance near 633 nm missed the measured one by 4 percentage points in the median, but by 19 to 28 in copper, TiN and AuAl₂, and in an earlier test by 38 in VN."}, "notes": ["The spectrum is that of independent particles, without local fields or spin–orbit coupling. The free electrons' damping isn't calculated, but taken as 0.1 eV. The transitions between bands are smeared by 0.1 eV, and their lifetimes, which would smooth peaks and dips, are left out.", "A reflectance is a flat surface's at normal incidence, and the colour is that of its mirror reflection in daylight. They and ε are means over polarisations. The film is free-standing and has that mean ε, and the sunlight is AM1.5G. The sphere is far smaller than the wavelength, and a value for a range is a mean over photon energy.", "These are the figures of the magnetic order that is given, and can change much with that order. The plasma energy and colour can be far off if the moments are false.", "The lowest plasmon is taken as the first energy at which ε₁ rises through zero with an ε₂ under 2, or under 5 if that zero is sharp. The strongest peak of energy loss can lie far higher. Over 8 eV ε₁ often grazes zero, so the plasmon can be many eV wide, and another zero could have counted. Its energy hasn't been tested against measurement."], "caution": "The crystal's structure or ground state is in some doubt; see the notes after the results.", "structure": {"cell": {"a": 3.855, "c": 47.854}, "sites": [["Y", "3a", 0, 0, 0], ["Y", "6c", 0, 0, 0.1971], ["Y", "6c", 0, 0, 0.4019], ["S", "6c", 0, 0, 0.1018], ["S", "6c", 0, 0, 0.2993]], "relaxed_in": "r²SCAN", "starting_structure": "a calculated one, made by putting other elements into a structure from the Materials Project or the Crystallography Open Database and relaxing it with the learned potential PET-OMat"}, "values": {"unscreened_plasma_energy_of_free_electrons_eV": 3.35, "least_unscreened_plasma_energy_over_polarisations_eV": 2.64, "polarisation_of_plasmon_and_onset": "across c", "lowest_plasmon_eV": 12.97, "interband_onset_eV": null, "reflectance_percent": {"450 nm": 31, "550 nm": 61, "633 nm": 71, "650 nm": 72}, "permittivity_at_633_nm": {"ε1": -7.5, "ε2": 4.9}, "interband_ε2": {"0.5 eV": 87, "0.75 eV": 55, "1 eV": 26, "1.25 eV": 17, "1.5 eV": 10, "2 eV": 4.5, "3 eV": 3.0, "5 eV": 3.7}, "plasmonic_quality_−ε1/ε2_at_633_nm": 1.5, "colour_CIELAB": {"L*": 82, "a*": -1, "b*": 30, "C*": 30}, "sunlight_absorbed_by_an_opaque_piece_percent": 34, "daylight_through_a_10_nm_film_percent": 63, "width_of_hyperbolic_range_eV": 0.0, "absorption_of_a_small_sphere_in_water_um2_per_um3": {"400 to 700 nm": 50, "700 to 1350 nm": 5.4}, "mean_interband_ε2_from_800_to_2500_nm": 35}, "ground_state": {"method": "r²SCAN", "program": "dft", "energy_above_hull_meV_per_atom": 24, "magnetic_order": "ferromagnetic", "kind_of_order_is_decided_in_this_method": false}, "notes_on_the_results": {"notes": ["The free electrons' plasma energy is 3.35 eV (3.7 across c and 2.6 along c). The plasmon is given for light polarised across c, where the crystal conducts best. That polarisation's ε₁ first rises through zero at 2.97 eV, but with an ε₂ of 3.0 that is too damped to count as a plasmon. With such a loss a zero counts only if its width is under a fifth of its energy, and this one's width is 1.94 eV. The lowest zero that is sharp, or has little loss, is the plasmon at 12.97 eV.", "For light polarised across c, the ε₂ of the transitions between bands is already over 1 at 0.3 eV, the lowest energy that is looked at, so no onset is given. A clear window, in which it stays under 1 just above the plasmon, is looked for only where the plasmon lies under 5 eV.", "At 633 nm, depending on the polarisation, it reflects 69% across c and 75% along c, a contrast of 6 points.", "Between 0.5 and 5 eV, a small sphere of it in water absorbs with its most prominent peak at 2.43 eV, where its cross-section for each volume is 79 μm² per μm³ and ε is −3.0 + 2.9i for the polarisation that absorbs most. The sphere's plasmon needs ε₁ near −3.5 and a small ε₂.", "From 2.98 eV to 3.05 eV, ε₁ is negative for one polarisation and positive for another. But to count as hyperbolic it has to be larger in size than ε₂ in both, and no such range is 0.05 eV wide. Within that stretch it comes nearest at 3.01 eV, where ε is 0.11 + 3.0i across c and −0.13 + 2.9i along c.", "The remaining notes are on the crystal's structure and ground state.", "The magnetic order is undecided, since a rougher run with opposed spins, which are slight within the atomic spheres, ended near or below parallel spins and wasn't followed up. DFT often gives a metal weak moments that the real one lacks, so this one's may not be real."]}, "run_times": {"this_property": ["r²SCAN single point with independent-particle optics (9 atoms, 578 k-points, 289-point k-mesh for the optics, 124 bands, k·p interpolation between the k-points, spin-polarised): 41 s on 16 vCPUs (AMD EPYC)."]}}